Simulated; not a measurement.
{"formula": "In2O3", "space_group": "Ia-3", "property": "the electronic and static permittivities, Born charges and optical vibrations at Γ", "method": {"name": "the dielectric response, starting from the crystal as relaxed in PBE0", "program": "our DFT code", "run_in": "PBE0", "by_quantity": ["birefringence: PBE0, of the electrons alone, at long wavelengths; in size", "refractive index: PBE0, of the electrons alone, at long wavelengths"], "in_general": "Perturbation theory gives the electronic permittivity and, except in most magnets, the Born charges. Where it can't take the ground state's functional, another stands in. Harmonic vibrations give the ions' part. Against measurements, r²SCAN's electronic permittivity was typically 5% off (HSE06's 2%), at worst 31% high or 66% low, and the top frequency 3%. Across 120 crystals, r²SCAN's static permittivity was typically 4% off below 20, and 21% above. Our DFT code gives the electrons' response and force constants. A repeat uses VASP. Our own scripts take slopes where runs give only forces or Berry phases, impose symmetry and sum rules, find the modes, and apply Gonze and Lee's formulas.", "caveats": ["Our DFT code calculated the response to a field and the vibrations at Γ by perturbation theory in PBE0, for the relaxed crystal. The force constants come from a coarser k-mesh than usual, and are corrected by the change that r²SCAN shows between the two. The field's k-mesh was a little too coarse. So the response is corrected by two thirds of the change that r²SCAN shows from that mesh to a converged one, since HSE06's electronic permittivity changed by about that share in our tests."]}, "structure": {"cell": {"a": 10.136}, "sites": [["In", "8a", 0, 0, 0], ["In", "24d", 0.2839, 0, 0.25], ["O", "48e", 0.0955, 0.1401, 0.6322]], "relaxed_in": "PBE0", "starting_structure": "a measured one from the Crystallography Open Database"}, "values": {"electronic_permittivity": 4.01, "static_permittivity": 10.4, "refractive_index": 2.002, "birefringence": 0, "lowest_optical_vibration_at_Γ_in_cm⁻¹": 101, "highest_vibration_at_Γ_without_the_longitudinal_shift_in_cm⁻¹": 630, "highest_vibration_at_Γ_with_the_longitudinal_shift_in_cm⁻¹": 630}, "notes_on_the_results": {"notes": ["Our DFT code calculated the response to a field and the vibrations at Γ by perturbation theory in PBE0, for the relaxed crystal. The force constants come from a coarser k-mesh than usual, and are corrected by the change that r²SCAN shows between the two. The field's k-mesh was a little too coarse. So the response is corrected by two thirds of the change that r²SCAN shows from that mesh to a converged one, since HSE06's electronic permittivity changed by about that share in our tests. Uncorrected, its mean is 3.95.", "Electronic permittivity ε∞, with the ions held: 4.01. Well below the gap and above the vibrations, the mean gives a refractive index of 2.002.", "Born charges in e, as means over directions: In1 +3.29 (principal values +2.67, +3.60 and +3.60), In2 +3.29 (principal values +3.03, +3.23 and +3.61), O −2.19 (principal values −2.52, −2.05 and −2.01).", "Static permittivity, with the ions free and the cell held: 10.4. Of the 6.43 that the ions add to the mean, 2.90 comes from the vibration at 358 cm⁻¹ (kinetic energy 89% O and 11% In), 1.48 from that at 326 cm⁻¹ (87% O and 13% In) and 1.15 from that at 404 cm⁻¹ (93% O). The lowest vibration that adds 0.1 or more is at 216 cm⁻¹ (92% In), and adds 0.17. The polar vibrations' mean frequency, weighted by what each adds and taken over inverse squares, is 347 cm⁻¹.", "Optical vibrations at Γ, without the longitudinal shift, run from 101 to 630 cm⁻¹, and number 117. The lowest one's kinetic energy is 95% In, and the highest one's 97% O. With the field that a long polar wave brings, the polar vibrations reach 626 cm⁻¹ at most, so the highest frequency is still the 630 of one that isn't polar."]}, "run_times": {"this_calculation": ["Our DFT code, PBE0 DFPT Γ-point phonons with their ground state (40 atoms, 2×2×2 k-mesh): 19 min on 32 vCPUs (Intel Xeon).", "Our DFT code, r²SCAN DFPT Γ-point phonons with their ground state, 2 runs (40 atoms): 7.0 min (2×2×2 k-mesh) and 13 min (3×3×3 k-mesh) on 16 vCPUs (Intel Xeon).", "Our DFT code, PBE0 single point (40 atoms, 2×2×2 k-mesh): 59 s on 16 vCPUs (Intel Xeon).", "Our DFT code, PBE0 DFPT permittivity and Born charges with their ground state (40 atoms, 2×2×2 k-mesh): 4.6 min on 32 vCPUs (Intel Xeon).", "Our DFT code, r²SCAN DFPT permittivity and Born charges with their ground state, 2 runs (40 atoms): 70 s (2×2×2 k-mesh) and 3.2 min (3×3×3 k-mesh, 6×6×6 k-mesh for the field's response in a reduced basis) on 16 vCPUs.", "Together these used 19 vCPU-hours."]}}